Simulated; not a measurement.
{"step": "Al(N(CH3)2)(acac)* → Al(N(CH3)2)* + acac*", "abbreviations": {"acac": "acetylacetonate, C5H7O2"}, "face": "NiAl(110)", "about": "Part of a network of reactions for the thermal atomic layer deposition of NiAl on itself. The slab was cut from the crystal at rev-vdW-DF2's lattice (a = 2.881 Å), and is 6.2 Å thick, with its lowest 50% of atoms held and Al and Ni outermost. In rev-vdW-DF2 it had the lowest surface energy of 8 endings of 5 low-index faces that aren't polar, each in its smallest cell, at chemical potentials midway between those of the film's equilibria with its two neighbouring solids. In rev-vdW-DF2's tests of this slab with Cl, CO and an adatom, a finer k-mesh than the energies' moved an energy of adsorption by up to 0.02 eV (1.2%), a wider cell (where the site was the same) by 0.01 eV (1.1%), and more held layers by 0.04 eV (2.9%), where the percentages are of those energies' mean size.", "method": "Plane-wave PAW DFT in our DFT code. rev-vdW-DF2 made the structures and vibrations, from starts that learned potentials proposed, and r²SCAN+rVV10, optB88-vdW and RPBE are single points on those structures. optB88-vdW is close kin to rev-vdW-DF2, so their agreement shows little, and RPBE has no dispersion, so it binds large fragments too weakly. A star marks what is adsorbed. Each fragment is alone in its cell on a clean face, where a film that grows is crowded and rough. Energies are electronic, with no zero-point energy unless they say so. The slab is Al56Ni56, with its lowest 56 atoms held, in a cell of 1.64 nm² by 25 Å, with a dipole correction. Its k-mesh is 2×2 shifted for structures and 3×3 for energies, which are extrapolated from a Gaussian smearing of 0.2 eV. Each energy had a search for lower electronic states. rev-vdW-DF2's also tested for a magnet, and the other methods have spin only where it found one. Wavenumbers are with the slab held still, so by the reduced mass the stretch of a bond to one of its atoms is too low, by up to about half where that atom is much the lighter. Reactants and products are each at their lowest found, and apart, from runs that aren't among those timed here. Atoms count as bonded within 1.22 times the sum of their covalent radii plus 0.1 Å, and hollows of different stacking aren't told apart.", "search": "The learned potential PET-MAD began 32 scans, and refined the lowest, which it also tried at 24 other places. Another learned potential climbed from 32 copies of the lowest tops. DFT tried 3 of the lowest paths, and a lower one may exist. Moves between sites and conformers are taken to be faster than the step. One calculator jumped between all these structures, which is the likely cause of any warning on its trajectory's energy.", "known_errors": ["Against 15 barriers of small molecules on Ru, Rh, Ir and NiAl, derived from measurements (three are those of functionals that match molecular beams, one of them RPBE), the mean absolute error was 0.41 eV (46% of the mean size) in rev-vdW-DF2, 0.50 (55%) in r²SCAN+rVV10, 0.35 (39%) in optB88-vdW and 0.16 (18%) in RPBE. On average rev-vdW-DF2 put the 7 from the gas 0.56 eV (77%) too low, the 5 splittings on the surface 0.29 eV (31%) too low and the 3 recombinations 0.28 eV (22%) too high. In rev-vdW-DF2, 29 differences between them of over 0.2 eV (0.87 on average) were 58% off, and 86% had the right sign. So rev-vdW-DF2 missed our pass mark (0.2 eV and 25%, with differences under 50% off and 85% right in sign). RPBE met it. Trends between faces are barely tested. No measured case had a halogen, a precursor or a large ligand, or was on Mo or a silicide.", "In all 26 whole reactions that were checked against tabulated enthalpies (of metal halides, carbonyls and RuO₄), all four methods put the way from the gaseous precursor to the film too far uphill, by a mean 1.6 to 1.9 eV a molecule (47% to 57% of the mean size). Their spread doesn't show this error, and how it's shared among the steps is unknown.", "A random 162 steps were searched again on PET-MAD alone, about three times as hard and from another seed. In rev-vdW-DF2 its top was over 0.1 eV lower (about 14% of a typical barrier) in 24, and that much higher in 11. Only 10 of the lower ones were converged saddles that lead to the products, and those were at most 0.5 eV lower.", "As a test of the program alone, VASP made r²SCAN+rVV10 single points on the same structures for 1099 steps of smaller fragments without spin. Its barriers differed from our DFT code's by a mean 0.004 eV (0.6% of their mean size), and by at most 0.03."], "outcome": "The top is a saddle that was converged on DFT's forces, with a negative curvature along its mode. DFT relaxations from its two sides gave the structures before and after it. Those could stop at 0.05 eV/Å, so either may be a shelf and no true minimum.", "top_above_the_reactants_eV": {"rev-vdW-DF2": 1.87, "r²SCAN+rVV10": 2.04, "optB88-vdW": 1.86, "RPBE": 1.84, "range": "0.20 eV, 11% of their mean size (0.18 eV without RPBE)"}, "reaction_energy_eV": {"rev-vdW-DF2": 1.53, "r²SCAN+rVV10": 1.59, "optB88-vdW": 1.54, "RPBE": 1.2, "range": "0.39 eV, 27% of their mean size (0.06 eV without RPBE)", "signs": "agree"}, "rates": {"about": "By transition-state theory, at kT/h over the highest in free energy of the top and the two sides, with no tunnelling, diffusion or count of equivalent paths. Where two fragments meet, a constant is per site, and is to be multiplied by both coverages. The adsorbate's atoms vibrate harmonically on a rigid slab, with imaginary modes and those under 50 cm⁻¹ raised to that, which understates the entropy of what is loosely bound.", "°C": [200, 300, 400], "forward": {"rev-vdW-DF2_zero_point_change_to_the_top_eV": -0.1, "rev-vdW-DF2_prefactor_over_the_top_at_300_°C_per_s": "2.6e+14", "log10_rate_constant_per_s": {"rev-vdW-DF2": [-4.6, -1.2, 1.2], "r²SCAN+rVV10": [-6.4, -2.6, 0.0], "optB88-vdW": [-4.5, -1.1, 1.3], "RPBE": [-4.3, -1.0, 1.4], "range": [2.1, 1.6, 1.4], "range_without_RPBE": [1.9, 1.5, 1.3]}}, "backward": {"rev-vdW-DF2_zero_point_change_to_the_top_eV": -0.04, "rev-vdW-DF2_prefactor_over_the_top_at_300_°C_per_s": "2.8e+12", "log10_rate_constant_per_s": {"rev-vdW-DF2": [9.1, 9.7, 10.2], "r²SCAN+rVV10": [8.1, 8.8, 9.4], "optB88-vdW": [9.4, 10.0, 10.4], "RPBE": [5.9, 7.1, 7.9], "range": [3.5, 2.9, 2.5], "range_without_RPBE": [1.3, 1.2, 1.0]}}}, "in_rev-vdW-DF2": {"apart": {"Al(N(CH3)2)(acac)*": "Al to 1 Al and 1 Ni; N to 1 Al", "Al(N(CH3)2)*": "Al to 2 Al and 2 Ni", "acac*": "O to 1 Al (×2)"}, "along_the_path": {"before": {"eV_against_the_top_on_the_structures_mesh": -1.16, "parting_Al1–O15_Å": 1.84, "bonded": "Al to 1 Ni"}, "top": {"eV_against_the_top_on_the_structures_mesh": 0.0, "parting_Al1–O15_Å": 2.59, "bonded": "Al to 2 Al and 2 Ni; O to 1 Al (×2)"}, "after": {"eV_against_the_top_on_the_structures_mesh": -0.17, "parting_Al1–O15_Å": 3.47, "bonded": "Al to 2 Al and 2 Ni; O to 1 Al (×2)"}}, "at_the_top": {"bonds_to_the_slab_Å": {"Al1–Ni(s)": [2.28, 2.61], "Al1–Al(s)": [2.83, 2.85], "O7–Al(s)": [1.91], "O15–Al(s)": [1.92]}, "own_bonds_Å": {"C2–C6": 1.5, "C6–O7": 1.3, "C6–C8": 1.4, "C8–C10": 1.4, "C10–C11": 1.49, "C10–O15": 1.3, "Al1–N20": 1.78, "C16–N20": 1.45, "N20–C21": 1.45}, "bader_charge_e": -0.15, "bader_charges_e": {"Al1": 1.66, "C2": 0.01, "C6": 0.73, "O7": -1.35, "C8": -0.02, "C10": 0.72, "C11": 0.01, "O15": -1.35, "C16": 0.36, "N20": -1.42, "C21": 0.36}, "work_function_eV": {"clean": 4.87, "with_it": 3.89}, "d_band_centre_of_the_bonded_atoms_when_clean_eV": -1.54, "largest_move_of_a_slab_atom_Å": 0.22, "wavenumbers_cm-1": "137i 27 45 47 54 67 77 89 99 108 125 140 160 169 175 175 191 230 236 266 292 358 374 422 482 522 619 623 651 804 924 926 974 994 1001 1004 1010 1059 1070 1118 1164 1177 1248 1262 1315 1340 1343 1396 1402 1405 1408 1416 1421 1423 1423 1448 1465 1470 1515 2842 2847 2881 2890 2903 2907 2967 2968 2977 2979 3050 3051 3103", "structure_Å": "Al1 0.00 0.00 1.74; C2 -1.37 -4.06 3.70; H3 -1.92 -4.23 4.62; H4 -0.29 -4.18 3.88; H5 -1.64 -4.84 2.96; C6 -1.63 -2.72 3.09; O7 -0.97 -2.43 2.01; C8 -2.57 -1.84 3.66; H9 -3.04 -2.17 4.59; C10 -3.07 -0.66 3.09; C11 -4.25 0.03 3.69; H12 -5.07 0.04 2.95; H13 -4.01 1.09 3.88; H14 -4.61 -0.44 4.61; O15 -2.57 -0.13 2.02; C16 -0.35 1.20 4.30; H17 -1.00 0.78 5.10; H18 0.42 1.82 4.80; H19 -0.96 1.87 3.68; N20 0.25 0.15 3.50; C21 1.09 -0.75 4.26; H22 1.54 -1.52 3.60; H23 0.52 -1.27 5.05; H24 1.92 -0.21 4.76; Al(s) -0.82 2.01 -0.07; Al(s) 1.64 -1.47 -0.07; Ni(s) 1.52 1.05 -0.10; Ni(s) -0.71 -0.52 -0.37; Al(s) -0.77 -3.05 0.21; Al(s) -3.11 0.26 0.22"}}, "notes": ["Whatever has over nine atoms other than H is in a wider cell than the rest. Each energy is taken against its own cell's clean slab."], "run_times": ["a search for a fragment's poses with the learned potential PET-MAD (136 atoms): 1,261 s on 16 vCPUs (AMD EPYC).", "a search for a step's saddles with the learned potential PET-MAD (136 atoms): 5,000 s on 16 vCPUs (Intel Xeon).", "rev-vdW-DF2 search for a saddle and its ends in our DFT code, with the learned potential PET-MAD choosing the steps, 2 runs (136 atoms): 2,428 to 8,972 s each on 16 vCPUs (Intel Xeon).", "rev-vdW-DF2 relaxation of a slab in our DFT code (112 atoms): 39 s on 16 vCPUs (AMD EPYC).", "rev-vdW-DF2 single point on a slab in our DFT code, with a search for lower electronic states, 3 runs (112 to 136 atoms): 30 to 1,021 s each on 16 vCPUs (AMD EPYC, Intel Xeon).", "r²SCAN+rVV10 single point on a slab in our DFT code, with a search for lower electronic states, 2 runs (112 to 136 atoms): 181 to 423 s each on 16 vCPUs (AMD EPYC, Intel Xeon).", "optB88-vdW single point on a slab in our DFT code, with a search for lower electronic states, 2 runs (112 to 136 atoms): 49 to 68 s each on 16 vCPUs (AMD EPYC).", "RPBE single point on a slab in our DFT code, with a search for lower electronic states, 2 runs (112 to 136 atoms): 39 to 162 s each on 16 vCPUs (AMD EPYC, Intel Xeon).", "searches for saddles and their ends with a learned potential, and not DFT (136 atoms): 30 s on one shared H100.", "rev-vdW-DF2 force constants of an adsorbate by finite differences in our DFT code, 4 runs (136 atoms): 1,168 to 1,701 s each on 16 vCPUs (AMD EPYC, Intel Xeon)."]}